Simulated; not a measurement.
{"formula": "SrZn2", "space_group": "Imma", "property": "relaxed structure and formation energy", "method": {"name": "r²SCAN", "program": "dft", "known_error": "On alloys and other crystals with few anions or none in our tests, it missed measured formation enthalpies by 0.05 eV per atom and volumes by 1.5% on average."}, "notes": ["A learned potential took the relaxation's first steps, and DFT finished it. No distortion of lower symmetry was looked for, except any that an order of spins or orbitals brings, so the crystal may be unstable against one.", "The hull is built from a list of measured and predicted phases of these elements, in the same method. Most of those were relaxed by a learned potential and then loosely by DFT, which in a few left the potential's cell as it was.", "The states at the Fermi level are averaged over about 0.1 eV.", "The formation energy is relative to fcc Sr (ferromagnetic in r²SCAN, unlike the real metal; the moments lower it by about 8 meV per atom) and hcp Zn."], "structure": {"cell": {"a": 4.752, "b": 7.712, "c": 7.639}, "sites": [["Sr", "4e", 0, 0.25, 0.0547], ["Zn", "8h", 0, 0.0702, 0.6625]], "relaxed_in": "r²SCAN", "before_relaxation": {"source": "a measured one from the Crystallography Open Database", "space_group": "Imma", "cell": {"a": 4.779, "b": 7.795, "c": 7.82}, "sites": [["Sr", "4e", 0, 0.25, 0.052], ["Zn", "8h", 0, 0.061, 0.665]]}}, "values": {"formation_energy_eV_per_atom": -0.246, "energy_above_hull_meV_per_atom": 0, "cohesive_energy_eV_per_atom": 1.83, "band_gap_eV": 0.0, "states_at_fermi_level_per_eV_per_atom": 0.52, "unenhanced_sommerfeld_coefficient_mJ_per_K2_per_mol_of_atoms": 1.23, "density_g_per_cm3": 5.18, "volume_Å3_per_atom": 23.33, "magnetic_order": "none", "dimensions_of_bonding": 3, "is_polar": false, "nearest_neighbours_Å": {"Zn–Zn": 2.71, "Sr–Zn": 3.21}, "neighbours": {"Sr": "12 Zn at 3.21 to 3.52 Å and 2 Sr at 3.81 Å", "Zn": "4 Zn (1 at 2.71, 2 at 2.73 and 1 at 2.77 Å) and 6 Sr at 3.21 to 3.52 Å"}, "lowest_mixture_of_other_formulas": [{"formula": "Sr3Zn8", "space_group": "Immm", "share_of_atoms": 0.524, "formation_energy_eV_per_atom": -0.245, "structure_is_from": "Alexandria"}, {"formula": "Sr2Zn3", "space_group": "Cmcm", "share_of_atoms": 0.476, "formation_energy_eV_per_atom": -0.225, "structure_is_from": "Alexandria"}], "energy_above_that_mixture_meV_per_atom": -11}, "measured": ["Measured at an unlisted temperature: a = 4.779 Å, b = 7.795 Å and c = 7.820 Å (Bergman and Shlichta, Acta Crystallographica 17, 65, 1964; COD 2310343). The relaxed volume is 3.9% smaller. In the measured cell, the relaxed fractional coordinates put every atom within 0.08 Å of its measured place.", "Measured: volume 24.28 Å³/atom (diffraction)."], "notes_on_the_results": {"notes": ["Another structure of this formula, one built by analogy with a form of SrHg₂, in space group P6/mmm, lies 2 meV per atom above the crystal, which counts as a tie, and its volume is about 7% larger.", "The relaxed crystal is itself among the listed phases, one from the Materials Project, and the Materials Project or the COD lists a sample in its space group.", "No lower state came from starting with parallel spins."]}, "run_times": {"relaxation_and_ground_state": ["r²SCAN single point, 5 runs (6 atoms): from 3 s (256 k-points, light settings) to 20 s (256 k-points, spin-polarised, light settings) on 4 vCPUs, summing to 54 s.", "r²SCAN relaxation (6 atoms, 288 k-points, 5 steps): 16 s on 4 vCPUs (AMD EPYC).", "r²SCAN single point with band energies (6 atoms, 320 k-points, bands at 231 k-points): 6 s on 16 vCPUs (AMD EPYC).", "Together these used 6.3 vCPU-minutes."]}}